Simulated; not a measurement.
{"formula": "BiCuOTe", "space_group": "P4/nmm", "property": "pair of antisites", "of": {"defect": "two of Bi, Cu and Te on each other's sites", "charge": 0}, "method": {"name": "r²SCAN supercell, relaxed in a fixed cell", "program": "dft", "known_error": "It wasn't checked against measurement; in our tests larger cells changed it by up to 0.52 eV, and may change it by more where the two atoms aren't neighbours or leave their sites."}, "notes": ["Only the neutral defect was calculated, though in a crystal with a gap a charged one may cost less.", "The values leave out spin–orbit coupling.", "The remaining notes are on the crystal's structure and ground state.", "r²SCAN puts Cu's and Ag's filled d levels too high, so such a compound's gap is typically 0.6 to 1.1 eV too narrow, and can close."], "values": {"energy_to_exchange_two_nearby_atoms_eV": null}, "structure": {"origin_choice": 2, "cell": {"a": 4.026, "c": 9.644}, "sites": [["Bi", "2c", 0.25, 0.25, 0.3741], ["Cu", "2a", 0.75, 0.25, 0], ["O", "2b", 0.75, 0.25, 0.5], ["Te", "2c", 0.25, 0.25, 0.8219]], "relaxed_in": "r²SCAN", "starting_structure": "a calculated one from the Materials Project"}, "ground_state": {"method": "r²SCAN", "program": "dft", "energy_above_hull_meV_per_atom": 24, "magnetic_order": "none"}, "notes_on_the_results": {"notes": ["Its energy isn't settled. One Cu lies 6.4 Å away, about as far as the supercell reaches, yet its bond to one Cu, which is 4.0 Å from the defect, goes from 2.85 to 3.13 Å. So the distortion may be that of the defect and its copies together, and a lone one's may differ. In a supercell of 64 atoms that repeats every 11.4 Å, the calculation gave 2.23 eV for the exchange of Bi–Cu (5.77 Å). A lone swap's energy in this crystal may be very different, so nothing here counts as a value. A learned potential (PET-OMat) gave DFT its first guess. Cu–Te (2.65 Å) and Bi–Cu (4.13 Å) don't count, since on relaxing one of the two atoms goes back to its own site. But the exchange of Cu–Te (2.65 Å) then leaves another defect, with an atom of Cu 1.6 Å from the nearest Cu site. That takes only about 0.9 eV, on the relaxation's k-points and with no further check, so the crystal may disorder more easily than its swap suggests.", "The remaining notes are on the crystal's structure and ground state.", "Spin–orbit coupling takes the ground state's density of states at the Fermi level from 0.00 to 0.04 per eV per atom."]}, "run_times": {"this_property": ["The learned potential PET-OMat, relaxations of a supercell with an antisite pair, 2 runs (64 atoms, 3 defect positions): 75 to 87 s each on 16 vCPUs (AMD EPYC).", "r²SCAN relaxation in a fixed cell, 8 runs (64 atoms, 16 k-points): from 62 s (5 steps) to 4.6 min (24 steps) on 16 vCPUs (AMD EPYC), summing to 20 min.", "r²SCAN single point, 14 runs (64 atoms): from 71 s (16 k-points, spin-polarised) to 5.6 min (5×5×5 k-mesh) on 16 vCPUs (AMD EPYC), summing to 28 min.", "r²SCAN single point, 2 runs (8 atoms): 6 s (128 k-points) and 19 s (1,000 k-points) on 4 vCPUs (AMD EPYC).", "Together these used 14 vCPU-hours.", "Its runs, timed or not, include those on the perfect crystal."]}}